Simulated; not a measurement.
{"formula": "WMoTe4", "space_group": "Cmm2", "property": "refractive index and optical absorption", "method": {"name": "r²SCAN with spin–orbit coupling, by independent particles, with the shift that would give HSE06's gap without the coupling, and without excitons, local fields or phonons", "program": "dft", "known_error": "In our tests it missed 15 measured gaps of compounds of Tl, Pb or Bi by 0.4 eV on average, mostly too low, and eight refractive indices were 4% too high."}, "notes": ["Each transition is smeared by 0.1 eV, which limits how well an onset is placed.", "Local fields would lower the index and the absorption most for light polarised perpendicular to its layers. In our tests on four layered semiconductors, that index less the one within the layers was 0.2 to 0.6 too high, so a large birefringence may be half the real one, and a small one many times too small or of the wrong sign.", "The onsets share the error of HSE06's gap. In our tests on 150 semiconductors to which it gave 1 to 4 eV, HSE06 missed the measured gap by 0.3 eV on average, and was up to about 1 eV too narrow in ionic ones.", "The remaining notes are on the crystal's structure and ground state.", "Without spin–orbit coupling, a narrow gap in r²SCAN+rVV10 of a compound of Sb, Te, Hg or Tl can be too wide as well as too narrow.", "With spin–orbit coupling a gap in r²SCAN+rVV10 is usually too narrow, so it needn't be nearer the real one than the gap without."], "caution": "The crystal's structure or ground state is in some doubt; see the notes after the results.", "structure": {"cell": {"a": 3.553, "b": 14.522, "c": 6.121}, "sites": [["W", "2a", 0, 0, 0], ["Mo", "2b", 0, 0.5, 0.4983], ["Te", "4e", 0, 0.1238, 0.3332], ["Te", "4e", 0, 0.3766, 0.8327]], "relaxed_in": "r²SCAN+rVV10", "starting_structure": "a calculated one from the Open Quantum Materials Database"}, "values": {"refractive_index_at_long_wavelengths": 3.78, "electronic_permittivity": 14.3, "refractive_index_at_589_nm": 4.49, "refractive_index_at_589_nm_by_polarisation": {"along a": 4.92, "along b": 3.75, "along c": 4.77}, "birefringence_at_long_wavelengths": 0.862, "birefringence_at_589_nm": 1.169, "abbe_number": null, "onset_of_direct_absorption_at_1_per_μm_eV": 1.24, "onset_above_band_gap_eV": 0.07, "onset_of_direct_absorption_at_10_per_μm_eV": 1.68, "direct_absorption_at_589_nm_per_μm": 25, "efficiency_of_an_ideal_solar_cell_0.5_μm_thick_by_direct_absorption_percent": 30.4}, "ground_state": {"method": "r²SCAN+rVV10", "program": "dft", "energy_above_hull_meV_per_atom": 25, "magnetic_order": "none"}, "notes_on_the_results": {"notes": ["Every transition is moved up by 0.31 eV, which without the coupling would make the least direct gap 1.45 eV, as in HSE06. The coupling narrows r²SCAN's least direct gap by 0.20 eV, to 0.93 eV, which the shift makes 1.24 eV. It narrows r²SCAN's band gap by 0.20 eV, and the same change turns the 1.37 eV in HSE06 into 1.17 eV.", "Some polarisation reaches 1 per μm at 1.24 eV, and at 1.82 eV all of them do, a spread of 0.58 eV. By axis, it is first reached at 1.24 eV along a, 1.82 eV along b and 1.24 eV along c.", "Up to 8 eV, the mean ε₂, smoothed by 0.1 eV, has peaks of 13 at 2.4 eV, 15 at 3.2 eV and 15 at 4.6 eV.", "Light of 589 nm lies above the direct gap, so the index there is the real part of a complex one, which we haven't tested and which can change fast with the wavelength. The mean index doesn't rise from 656 nm to 486, where it is 4.45 and 3.90, so it has no Abbe number.", "Sunlight (AM1.5G) offers 41.3 mA/cm² above the band gap of 1.17 eV, of which a film 500 nm thick on a mirror, with no reflection at its front, absorbs 37.6 by direct transitions. With only the radiative loss of a perfect absorber with that gap, a film's efficiency would be 30.4%.", "Without the coupling, by the same functional and shift, absorption would reach 1 per μm at 1.45 eV, which is 0.08 eV above its band gap of 1.37 eV; the spread between polarisations would be 0.54 eV; at 589 nm the absorption would be 24 per μm and the index 4.53; a film's efficiency would be 30.5%.", "HSE06's own gap with the coupling is 1.07 eV, where this spectrum takes 1.17.", "The remaining notes are on the crystal's structure and ground state.", "Another structure of this formula, one from Alexandria in space group Cm, lies 16 meV per atom below the crystal."]}, "run_times": {"this_property": ["r²SCAN single point, 2 runs (6 atoms): 8 s (60 k-points) and 14 s (240 k-points) on 4 vCPUs (AMD EPYC).", "r²SCAN single point with band energies, 4 runs (6 atoms, 60 k-points): from 8 s (bands at 11 k-points) to 17 s (bands at 103 k-points) on 4 vCPUs (AMD EPYC), summing to 45 s.", "HSE06 single point with band energies (6 atoms, 135 k-points, bands at 11 k-points): 34 s on 16 vCPUs (AMD EPYC).", "r²SCAN+SOC single point with band energies (6 atoms, 60 k-points, with a search for the band edges over many further k-points): 9 s on 16 vCPUs (AMD EPYC).", "r²SCAN+SOC single point with independent-particle optics (6 atoms, 300 k-points, 8,100-point k-mesh for the optics, 172 bands): 12 min on 16 vCPUs (AMD EPYC).", "r²SCAN single point with independent-particle optics (6 atoms, 300 k-points, 8,100-point k-mesh for the optics, 86 bands): 1.8 min on 16 vCPUs (AMD EPYC).", "r²SCAN single point with independent-particle optics (6 atoms, 135 k-points, 86 bands, k·p interpolation between the k-points): 44 s on 4 vCPUs (AMD EPYC).", "Together these used 3.9 vCPU-hours."]}}